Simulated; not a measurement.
{"formula": "Li2TlF5", "space_group": "Cmcm", "property": "refractive index and optical absorption", "method": {"name": "r²SCAN by independent particles, moved to HSE06's gap, without excitons, local fields, phonons or spin–orbit coupling", "program": "dft", "known_error": "In our tests on 54 crystals with direct gaps over 1.2 eV, it missed the refractive index measured below the gap by 3% on average, while Abbe numbers were about a quarter too high, and absorption near the edge was often only half the measured."}, "notes": ["If p, d or f levels of Tl form a band edge, spin–orbit coupling mixes them, which can brighten a weak or forbidden transition, though not one that parity forbids, and can shrink the spread between polarisations.", "The onsets rest on HSE06's gap, which is too narrow in such halides, and leave out excitons, which lower a real edge and so take back part of that error. In our tests on five, that gap lay from 1.5 eV under the measured edge of absorption to 0.3 above it.", "The remaining notes are on the crystal's structure and ground state.", "The gap of a halide in r²SCAN is typically 25 to 35% too narrow, by our tests."], "values": {"refractive_index_at_long_wavelengths": 1.5, "electronic_permittivity": 2.24, "refractive_index_at_589_nm": 1.51, "refractive_index_at_589_nm_by_polarisation": {"along a": 1.48, "along b": 1.5, "along c": 1.56}, "birefringence_at_long_wavelengths": 0.08, "birefringence_at_589_nm": 0.088, "abbe_number": 42, "onset_of_direct_absorption_at_1_per_μm_eV": 5.39, "onset_above_band_gap_eV": 0.56, "onset_of_direct_absorption_at_10_per_μm_eV": 5.78, "direct_absorption_at_589_nm_per_μm": 0, "efficiency_of_an_ideal_solar_cell_0.5_μm_thick_by_direct_absorption_percent": 0.0}, "structure": {"cell": {"a": 4.079, "b": 10, "c": 10.49}, "sites": [["Li", "8f", 0, 0.1344, 0.0499], ["Tl", "4c", 0, 0.8012, 0.25], ["F", "4c", 0, 0.218, 0.25], ["F", "8f", 0, 0.0435, 0.6129], ["F", "8f", 0, 0.3094, 0.5718]], "relaxed_in": "r²SCAN", "starting_structure": "a calculated one from the Alexandria database"}, "ground_state": {"method": "r²SCAN", "program": "dft", "energy_above_hull_meV_per_atom": 82, "magnetic_order": "none"}, "notes_on_the_results": {"notes": ["Every transition is moved up by 1.26 eV, which makes the least direct gap 4.87 eV, as in HSE06. The band gap in HSE06 is 4.84 eV, and without phonons nothing is absorbed between the two.", "The transition across r²SCAN's least direct gap, at Γ, is weak: its Kane energy 2|p|²/m is 0.01 eV, as a mean over polarisations (0.00 along a, 0.00 along b and 0.04 along c). The first transition at that point whose mean Kane energy is 1 eV or more lies 0.82 eV higher.", "Direct absorption that is under 1 per μm, but can still matter in a thick piece, begins at the least direct gap of 4.87 eV.", "Some polarisation reaches 1 per μm at 5.30 eV, and at 5.56 eV all of them do, a spread of 0.27 eV. By axis, it is first reached at 5.56 eV along a, 5.38 eV along b and 5.30 eV along c.", "Up to 12 eV, the mean ε₂, smoothed by 0.1 eV, has peaks of 1.6 at 7.2 eV and 1.5 at 8.7 eV."]}, "run_times": {"this_property": ["HSE06 single point with band energies (16 atoms, 24 k-points, bands at 4 k-points): 15 s on 16 vCPUs (Intel Xeon).", "r²SCAN single point with independent-particle optics (16 atoms, 80 k-points, 40-point k-mesh for the optics, 101 bands, k·p interpolation between the k-points): 43 s on 4 vCPUs (Intel Xeon).", "r²SCAN single point with independent-particle optics (16 atoms, 80 k-points, 1 k-point for the optics, 28 empty bands): 13 s on 4 vCPUs (Intel Xeon).", "Together these used 7.7 vCPU-minutes."]}}